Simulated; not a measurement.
{"material": "amorphous SiO₂/largely crystalline HfO₂ with an oxide layer of 75% Ca and 25% La", "family": "dipole layers between amorphous silica and largely crystalline hafnia", "design": {"dopant": "La", "codopant": "Ca", "share": 75}, "added_cations_1e14_per_cm2": {"Ca": 5.44, "La": 1.81}, "method": "Learned potentials made this structure. NEP89 quenched the two films, and PET-MAD relaxed them, and then, with every mass set to 25 u, melted the middle of the stack at 5000 K, held it at 3200 K for 4.5 ps, cooled it to 1400 K in 9 ps and then to 100 K, and relaxed it. r²SCAN at 500 eV (PAW, Γ point, dipole correction) then relaxed it for up to 12 steps, towards 0.12 eV/Å. Atoms tagged 0 stayed where the potentials put them, and those tagged 2 moved as one body. The undoped stacks' and crystalline oxides' values were calculated beforehand in the DFT code, with the same PAW files. A threshold shift is the vacuum step of a blank, which is the same stack with a layer of HfO₂, less this stack's.", "check_against_measurements": "This method missed its check: for six elements, differences between mean shifts were 0.32 V off, where 0.25 was allowed and predicting no change gives 0.44. That supports a large change's direction, and not its size. The other quantities are unchecked. No measured shift was compared for Ca.", "limits": "There is no silicon channel, gate metal or fixed charge, and the layer was put at the interface by hand. The potentials have no explicit long-range electrostatics. PET-MAD's energies favour large dipoles more than r²SCAN's do, so it probably exaggerates differences between layers. The slab's free faces can set its gap. The melt's height is fixed by an assumed volume for each oxide, which the added thickness mostly repeats.", "note": "This is one small glass. Its step scatters from glass to glass by 0.6 to 1.2 V, depending on the layer, so only the mean of many is a prediction. A state's shares are as the DFT code divides it among the atoms, and another division would give other shares.", "zero_of_the_shifts": "The blank only adds HfO₂ to HfO₂, which should shift nothing, yet its vacuum step lies 0.26 ± 0.05 V from that of the stack with no layer, for an unknown cause. So the zero of these shifts is unsure by about that much, and those from the blank were mostly more negative than the measured ones.", "threshold_shift_of_all_cells_V": {"mean": -0.811, "standard_error": 0.077, "cells": 128, "mean_from_the_stack_with_no_layer": -0.547}, "r2SCAN": {"vacuum_step_hafnia_less_silica_eV": 2.405, "slab_gap_eV": 1.797, "highest_filled_state_shares": {"Si": 0.0, "O": 0.96, "Hf": 0.04, "Ca": 0.0, "La": 0.0}, "lowest_empty_state_shares": {"Si": 0.23, "O": 0.66, "Hf": 0.0, "Ca": 0.11, "La": 0.0}, "threshold_shift_V": -3.801, "largest_force_left_eV_per_angstrom": 0.097, "dopants": {"Ca": {"effective_coordination_number": 4.9, "oxygen_bond_angstrom": 2.333, "share_of_its_oxygens_on_Si": 0.64, "share_of_its_oxygens_on_Hf": 0.46}, "La": {"effective_coordination_number": 5.18, "oxygen_bond_angstrom": 2.409, "share_of_its_oxygens_on_Si": 0.11, "share_of_its_oxygens_on_Hf": 0.78}}, "Si_O_Si_bridges": 42, "oxygens_on_one_Si": 12, "O_O_bonds": 0}, "structure_from_the_learned_potentials": {"cell_angstrom": [10.5, 10.5, 29.0], "elements": "Si O O Si O O O O O O O O O O Si O O O O Si O Si O Si O O O Si O O Si O Si Si O O O O O Si O O Si Si Si Si Si O O O O O O Si Si O O O Si Si Si Si O O O O O O Si Si O O O O Hf O O Hf Hf O O Hf O O O O O Hf Hf O O Hf Hf O O Hf O O O O O Hf O O O Hf Hf Hf O O Hf O O O Hf O O O O O O O O Hf O Hf Hf Hf Hf O O O O O O O O Hf Hf Hf Hf O O O O Ca Ca O O O Ca O La O Ca O Ca Ca O O La", "tags": "10011111001101001000000010101101100110010001010000011001001111001111100122122122222111111222112121112121222112121222112211221121211122121222111111111111111111111", "positions_angstrom": [[5.637, 4.584, 9.85], [6.033, 1.217, 6.459], [3.886, 8.082, 8.775], [4.815, 2.123, 17.501], [0.502, 2.34, 11.684], [0.028, 7.562, 11.707], [10.348, 0.677, 9.687], [6.237, 3.017, 9.669], [4.447, 2.524, 8.186], [1.002, 2.716, 5.422], [1.616, 2.737, 13.962], [9.34, 0.531, 12.864], [8.086, 0.843, 8.145], [1.627, 8.002, 9.961], [3.244, 1.565, 8.715], [6.092, 9.52, 7.991], [0.845, 4.94, 12.289], [9.304, 9.105, 8.194], [6.905, 5.936, 6.188], [1.547, 9.244, 6.026], [5.449, 5.414, 8.438], [9.769, 4.477, 8.655], [0.288, 3.91, 7.555], [2.596, 6.413, 6.149], [4.901, 1.063, 18.744], [10.462, 9.365, 5.747], [8.107, 9.751, 10.244], [6.982, 0.121, 7.161], [4.15, 1.283, 16.305], [4.504, 4.84, 10.878], [2.14, 1.703, 6.037], [8.735, 6.052, 12.379], [7.502, 7.076, 13.064], [4.805, 9.402, 8.962], [7.857, 9.764, 6.093], [8.963, 3.252, 9.332], [2.485, 7.836, 12.576], [8.753, 5.523, 7.965], [1.642, 5.239, 5.551], [0.542, 3.406, 12.998], [5.622, 3.816, 6.286], [9.032, 7.354, 6.13], [8.516, 5.862, 6.401], [7.953, 1.234, 12.848], [4.952, 2.414, 6.635], [1.01, 1.059, 10.824], [9.152, 8.893, 6.559], [4.192, 6.049, 6.13], [2.104, 0.169, 5.485], [2.278, 7.878, 5.444], [9.487, 4.816, 5.54], [2.432, 1.583, 10.137], [1.282, 10.102, 11.592], [5.515, 5.344, 6.802], [2.284, 7.912, 8.526], [5.423, 9.445, 10.456], [2.138, 6.531, 7.704], [2.01, 1.713, 7.673], [9.042, 10.456, 9.122], [1.456, 8.439, 11.537], [10.251, 5.953, 11.687], [7.678, 3.349, 10.323], [3.814, 0.082, 8.553], [1.738, 9.137, 7.63], [10.084, 5.496, 10.028], [7.411, 1.908, 14.214], [7.196, 8.045, 11.733], [7.894, 2.554, 11.702], [6.829, 9.563, 11.252], [0.465, 4.179, 5.965], [3.65, 2.209, 5.688], [7.839, 7.964, 14.333], [7.36, 10.074, 23.511], [2.112, 3.063, 23.529], [6.684, 8.162, 19.341], [2.112, 10.068, 23.517], [4.556, 6.56, 23.578], [2.483, 8.159, 19.356], [5.985, 3.063, 22.037], [9.8, 3.067, 23.575], [7.36, 3.07, 23.505], [0.74, 10.068, 22.045], [9.801, 6.57, 23.569], [8.384, 3.074, 19.698], [1.011, 5.15, 15.797], [7.63, 5.041, 15.357], [3.331, 6.302, 18.85], [4.511, 4.89, 19.305], [7.581, 4.888, 19.411], [2.112, 6.57, 23.527], [4.556, 3.058, 23.573], [0.742, 3.069, 22.054], [9.966, 2.686, 18.466], [8.545, 1.095, 18.23], [10.125, 4.818, 21.759], [4.615, 9.719, 17.131], [2.148, 8.316, 21.565], [1.113, 9.831, 19.764], [6.652, 10.071, 19.943], [3.75, 5.485, 14.864], [7.396, 8.317, 21.56], [10.068, 6.89, 18.411], [10.123, 8.319, 21.753], [0.86, 6.808, 19.937], [2.151, 4.82, 21.572], [8.654, 8.318, 23.142], [3.404, 1.31, 23.15], [6.963, 1.498, 19.406], [9.332, 2.839, 16.408], [7.398, 4.826, 21.556], [0.663, 9.905, 17.507], [4.555, 10.06, 23.575], [8.347, 6.767, 19.486], [9.801, 10.068, 23.568], [8.651, 1.318, 23.139], [7.395, 1.319, 21.553], [1.191, 9.468, 15.6], [4.715, 8.592, 18.855], [10.124, 1.321, 21.755], [4.868, 1.311, 21.754], [2.744, 9.836, 17.925], [6.876, 7.822, 17.377], [4.874, 4.814, 21.762], [3.404, 8.31, 23.151], [5.903, 3.288, 19.972], [7.845, 1.37, 16.226], [8.652, 4.818, 23.142], [8.319, 8.671, 16.243], [5.986, 10.064, 22.042], [0.805, 2.936, 19.876], [9.411, 8.835, 18.014], [1.318, 7.793, 17.69], [2.148, 1.323, 21.565], [4.872, 8.312, 21.76], [9.492, 6.897, 16.326], [7.362, 6.569, 23.521], [6.21, 6.15, 13.242], [0.742, 6.569, 22.05], [5.991, 6.564, 22.048], [3.407, 4.811, 23.155], [9.542, 4.796, 15.889], [9.463, 4.83, 18.078], [4.233, 8.22, 15.925], [5.896, 6.37, 20.026], [6.075, 5.049, 18.019], [2.647, 3.648, 15.734], [2.419, 1.31, 19.344], [6.418, 2.431, 17.324], [0.842, 1.396, 17.593], [9.253, 10.447, 15.847], [0.428, 0.669, 14.441], [6.672, 10.198, 16.468], [2.04, 7.314, 15.46], [3.865, 3.413, 17.908], [3.944, 6.03, 12.67], [7.23, 4.988, 10.436], [8.318, 7.144, 9.854], [7.436, 4.119, 13.452], [9.673, 3.76, 13.784], [6.744, 0.239, 12.302], [5.688, 6.221, 15.955]]}, "structure_after_r2SCAN": {"cell_angstrom": [10.5, 10.5, 29.0], "elements": "Si O O Si O O O O O O O O O O Si O O O O Si O Si O Si O O O Si O O Si O Si Si O O O O O Si O O Si Si Si Si Si O O O O O O Si Si O O O Si Si Si Si O O O O O O Si Si O O O O Hf O O Hf Hf O O Hf O O O O O Hf Hf O O Hf Hf O O Hf O O O O O Hf O O O Hf Hf Hf O O Hf O O O Hf O O O O O O O O Hf O Hf Hf Hf Hf O O O O O O O O Hf Hf Hf Hf O O O O Ca Ca O O O Ca O La O Ca O Ca Ca O O La", "tags": "10011111001101001000000010101101100110010001010000011001001111001111100122122122222111111222112121112121222112121222112211221121211122121222111111111111111111111", "positions_angstrom": [[5.652, 4.501, 9.808], [6.033, 1.217, 6.459], [3.886, 8.082, 8.775], [4.975, 2.037, 17.304], [0.512, 2.383, 11.535], [0.061, 7.54, 11.696], [10.366, 0.636, 9.654], [6.288, 2.961, 9.542], [4.447, 2.524, 8.186], [1.002, 2.716, 5.422], [1.694, 2.676, 13.791], [9.469, 0.502, 12.703], [8.086, 0.843, 8.145], [1.588, 7.995, 9.926], [3.244, 1.565, 8.715], [6.092, 9.52, 7.991], [0.952, 4.94, 12.212], [9.304, 9.105, 8.194], [6.905, 5.936, 6.188], [1.547, 9.244, 6.026], [5.449, 5.414, 8.438], [9.769, 4.477, 8.655], [0.288, 3.91, 7.555], [2.596, 6.413, 6.149], [5.068, 0.95, 18.521], [10.462, 9.365, 5.747], [8.096, 9.711, 10.218], [6.982, 0.121, 7.161], [4.303, 1.221, 16.092], [4.477, 4.664, 10.802], [2.14, 1.703, 6.037], [8.758, 6.017, 12.226], [7.507, 6.966, 12.976], [4.805, 9.402, 8.962], [7.857, 9.764, 6.093], [8.986, 3.226, 9.278], [2.555, 7.777, 12.476], [8.753, 5.523, 7.965], [1.642, 5.239, 5.551], [0.609, 3.389, 12.882], [5.622, 3.816, 6.286], [9.032, 7.354, 6.13], [8.516, 5.862, 6.401], [8.058, 1.158, 12.766], [4.952, 2.414, 6.635], [1.015, 1.035, 10.804], [9.152, 8.893, 6.559], [4.192, 6.049, 6.13], [2.104, 0.169, 5.485], [2.278, 7.878, 5.444], [9.487, 4.816, 5.54], [2.448, 1.564, 10.123], [1.342, 10.078, 11.537], [5.515, 5.344, 6.802], [2.284, 7.912, 8.526], [5.421, 9.456, 10.448], [2.138, 6.531, 7.704], [2.01, 1.713, 7.673], [9.037, 10.444, 9.13], [1.484, 8.419, 11.517], [10.313, 5.923, 11.654], [7.699, 3.284, 10.259], [3.814, 0.082, 8.553], [1.738, 9.137, 7.63], [10.137, 5.471, 9.983], [7.529, 1.85, 14.112], [7.161, 7.959, 11.648], [7.906, 2.442, 11.594], [6.832, 9.501, 11.247], [0.465, 4.179, 5.965], [3.65, 2.209, 5.688], [7.877, 7.884, 14.194], [7.548, 9.963, 23.302], [2.301, 2.952, 23.32], [6.847, 8.049, 19.168], [2.301, 9.956, 23.307], [4.744, 6.449, 23.368], [2.68, 8.053, 19.167], [6.173, 2.952, 21.828], [9.988, 2.956, 23.366], [7.548, 2.959, 23.296], [0.928, 9.957, 21.836], [9.99, 6.459, 23.359], [8.557, 2.975, 19.473], [1.115, 5.035, 15.518], [7.769, 5.078, 15.149], [3.503, 6.188, 18.638], [4.65, 4.777, 19.167], [7.727, 4.776, 19.222], [2.3, 6.459, 23.318], [4.744, 2.947, 23.363], [0.93, 2.958, 21.845], [10.138, 2.611, 18.258], [8.73, 0.986, 18.042], [10.313, 4.707, 21.55], [4.765, 9.646, 16.945], [2.337, 8.204, 21.356], [1.276, 9.734, 19.542], [6.816, 9.962, 19.72], [3.861, 5.332, 14.739], [7.585, 8.206, 21.351], [10.236, 6.788, 18.244], [10.311, 8.208, 21.544], [1.045, 6.701, 19.725], [2.34, 4.709, 21.363], [8.843, 8.207, 22.933], [3.592, 1.199, 22.941], [7.132, 1.384, 19.226], [9.479, 2.752, 16.184], [7.586, 4.714, 21.347], [0.822, 9.817, 17.386], [4.744, 9.949, 23.366], [8.507, 6.649, 19.28], [9.99, 9.957, 23.359], [8.84, 1.207, 22.93], [7.584, 1.208, 21.344], [1.321, 9.399, 15.438], [4.877, 8.48, 18.639], [10.312, 1.21, 21.546], [5.057, 1.2, 21.544], [2.912, 9.757, 17.738], [7.043, 7.693, 17.202], [5.062, 4.703, 21.553], [3.592, 8.199, 22.942], [6.078, 3.18, 19.76], [8.004, 1.257, 16.096], [8.84, 4.707, 22.933], [8.469, 8.564, 16.09], [6.174, 9.953, 21.833], [0.991, 2.83, 19.635], [9.565, 8.733, 17.842], [1.486, 7.71, 17.51], [2.336, 1.212, 21.356], [5.06, 8.201, 21.55], [9.695, 6.835, 16.122], [7.55, 6.458, 23.312], [6.229, 6.024, 13.083], [0.931, 6.458, 21.841], [6.179, 6.453, 21.838], [3.596, 4.7, 22.946], [9.661, 4.738, 15.714], [9.648, 4.74, 17.864], [4.357, 8.148, 15.725], [6.058, 6.25, 19.816], [6.209, 4.926, 17.833], [2.755, 3.533, 15.612], [2.604, 1.23, 19.142], [6.572, 2.35, 17.114], [1.002, 1.313, 17.33], [9.357, 10.33, 15.625], [0.547, 0.661, 14.418], [6.817, 10.095, 16.319], [2.136, 7.254, 15.316], [4.01, 3.302, 17.744], [3.965, 5.883, 12.607], [7.227, 4.911, 10.401], [8.364, 7.092, 9.923], [7.44, 4.013, 13.379], [9.712, 3.739, 13.588], [6.816, 0.153, 12.314], [5.761, 6.134, 15.869]]}, "run_times": ["melt and quench of 2 cells with the learned potential PET-MAD, 64 runs (161 atoms): 1,942 to 5,912 s each on 4 vCPUs (AMD EPYC, Intel Xeon).", "r²SCAN relaxation, 128 runs (161 atoms): 113 to 760 s each on 16 vCPUs (AMD EPYC, Intel Xeon).", "HSE06 single point, 4 runs (161 atoms): 579 to 783 s each on 16 vCPUs (AMD EPYC, Intel Xeon)."]}